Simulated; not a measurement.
{"formula": "Pr2MgPtO6", "space_group": "P2_1/c", "property": "effective masses", "method": {"name": "r²SCAN without spin–orbit coupling or phonons, as the bare bands' conductivity masses, averaged over each edge's carriers at 300 K", "program": "Our DFT code and BoltzTraP2 26.3.1", "known_error": "We have no test on the edges of a gap that may lie between d levels, whose masses depend strongly on the functional."}, "notes": ["A carrier's mass is the harmonic mean over directions.", "The distance to the next band is the least at one k-point, among the states within 0.1 eV of the edge.", "Spin–orbit coupling on its heavy atoms can change the masses markedly.", "Real 4f levels, which are left out, can lie within the gap, and then take the place of a band edge.", "Coordinates of k are in the reciprocal axes of the conventional cell.", "The remaining notes are on the crystal's structure and ground state.", "Pr is calculated as trivalent, with its 4f electrons held in the core, so their moment and levels are left out. Its PAW file is pslibrary's, regenerated with an added f projector that was set by agreement with VASP.", "Pr's filled 4f level can really lie above the anions' bands, and narrow the gap greatly.", "The gap in r²SCAN is usually too narrow, unless a real 4f level lies inside it.", "With spin–orbit coupling a gap in r²SCAN is usually too narrow, so it needn't be nearer the real one than the gap without.", "The ground state's values with spin–orbit coupling are our DFT code's without it, plus the changes that VASP finds in r²SCAN, since our DFT code can't add it with our PAW files that hold 4f electrons in the core."], "caution": "The crystal's structure or ground state is in some doubt; see the notes after the results.", "values": {"electron_mass_mₑ": 2.0, "electron_masses_by_direction_mₑ": {"along b": 1.6, "at 10° from the normal to the ab plane": 2.2, "at 10° from a": 2.5}, "electron_density_of_states_mass_mₑ": 3.2, "effective_density_of_conduction_states_at_300_K_per_cm3": 1.4e+20, "conduction_bottom_at": "zone-boundary point k = (0.5, 0.5, −0.5)", "distance_to_the_next_conduction_band_eV": 0.0, "hole_mass_mₑ": 2.2, "hole_masses_by_direction_mₑ": {"along b": 2.0, "at 17° from the normal to the bc plane": 2.2, "at 17° from c": 2.4}, "hole_density_of_states_mass_mₑ": 3.6, "effective_density_of_valence_states_at_300_K_per_cm3": 1.7e+20, "valence_top_at": "zone-boundary point k = (0.5, 0.5, −0.5)", "distance_to_the_next_valence_band_eV": 0.0}, "structure": {"cell": {"a": 5.52, "b": 5.681, "c": 9.609, "beta": 124.99}, "sites": [["Pr", "4e", 0.2629, 0.0539, 0.7497], ["Mg", "2a", 0, 0, 0], ["Pt", "2d", 0.5, 0, 0.5], ["O", "4e", 0.1636, 0.0231, 0.2518], ["O", "4e", 0.2543, 0.7051, 0.0468], ["O", "4e", 0.3453, 0.2094, 0.0473]], "relaxed_in": "r²SCAN", "starting_structure": "a calculated one from the Materials Project"}, "ground_state": {"method": "r²SCAN", "program": "our DFT code", "energy_above_hull_meV_per_atom": 0, "magnetic_order_without_4f_moments": "none"}, "notes_on_the_results": {"notes": ["Two bands meet at the conduction bottom, to within 5 meV.", "Two bands meet at the valence top, to within 5 meV.", "The remaining notes are on the crystal's structure and ground state.", "The ground state's band edges weren't searched for again with spin–orbit coupling, so its gap with that may be too wide."]}, "run_times": {"this_property": ["Our DFT code, r²SCAN single point with band energies, 5 runs (20 atoms, 36 k-points): from 11 s (bands at 67 k-points) to 26 s (bands at 320 k-points) on 16 vCPUs (Intel Xeon), summing to 90 s.", "BoltzTraP2, band interpolation and Boltzmann transport (20 atoms, 8 bands, 580 irreducible k-points): 7 s on 4 vCPUs (AMD EPYC).", "Together these used 24 vCPU-minutes."]}}